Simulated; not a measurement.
{"formula": "La2Pd6SbP", "space_group": "Pmmn", "property": "orbital make-up of the electronic states", "method": {"name": "r²SCAN, with Löwdin's projections of the states", "program": "our DFT code", "known_error": "In our tests on 61 crystals, our DFT code and VASP agreed within 0.05 eV on a centre and 1 point on a share nine times in ten, but another choice of orbitals often changes a share by 10 to 60% of itself, and typically moves a centre by 0.1 eV, or by 0.3 for an early metal's d and 0.7 for a metal's p."}, "notes": ["Our DFT code projects the states on free atoms' orbitals, made orthogonal by Löwdin's method, and our own script averages over energy, so counts and shares are approximate.", "A shell's centre is the mean energy of the middle 80% of its filled states, over all its element's atoms, and its marks are the means around their 10% and 90% points. Its count includes its share of the bonds, so a formally empty shell has one too.", "Energies are from the Fermi level, and states are counted down to −12 eV, or −17 for La 5d, Sb 5s, Sb 5p and P 3p. A shell may have gaps between its marks, so its centre is a mean and needn't be a level. Weight in a distant band can pull a mark far out, and the centre too.", "Densities of states are of both spins, and are converged to about 5%, except beside narrow peaks and in dips. Those at the Fermi level are averaged over about 0.1 eV, so beside a steep edge they take in its tail.", "The rest of the states lies in shells that aren't named, such as most elements' outer s, or in no orbital, as between the atoms. Most metals' empty p shells aren't projected on, so their neighbours' counts and shares take in part of that weight.", "The d shell of La is wide enough to take in part of the neighbours' states, so its weight in the filled states and at the Fermi level can be too high.", "The f shell of La is empty in the free atom, so its count is mixed in from other states, and its weight in the filled states and at the Fermi level depends much on the projection.", "These states are calculated without spin–orbit coupling, which would split Sb 5p."], "values": {"filled_shells": {"La 5d": {"electrons_per_atom": 1.8, "centre_eV": -2.95, "lower_mark_eV": -5.9, "upper_mark_eV": -0.4}, "La 4f": {"electrons_per_atom": 0.2, "centre_eV": -2.6, "lower_mark_eV": -4.6, "upper_mark_eV": -0.6}, "Pd 4d": {"electrons_per_atom": 9.3, "centre_eV": -3.44, "lower_mark_eV": -5.2, "upper_mark_eV": -2.0}, "Sb 5s": {"electrons_per_atom": 1.5, "centre_eV": -10.51, "lower_mark_eV": -10.8, "upper_mark_eV": -6.2}, "Sb 5p": {"electrons_per_atom": 3.6, "centre_eV": -3.65, "lower_mark_eV": -5.9, "upper_mark_eV": -0.9}, "P 3p": {"electrons_per_atom": 3.6, "centre_eV": -4.7, "lower_mark_eV": -6.7, "upper_mark_eV": -1.0}}, "states_at_the_fermi_level_per_eV_per_atom": 0.38, "mean_states_per_eV_per_atom_in_ranges_from_the_fermi_level": {"−1.5 to 0 eV": 0.41, "−0.3 to 0 eV": 0.33, "0 to 0.3 eV": 0.47, "0 to 1.5 eV": 0.61}, "shares_at_the_fermi_level_percent": {"La 5d": 31, "Pd 4d": 27, "Sb 5p": 8, "P 3p": 6, "La 4f": 3, "Sb 5s": 2, "the rest": 24}, "states_at_the_fermi_level_per_eV_per_atom_of_its_element": {"La 5d": 0.58, "La 4f": 0.05, "Pd 4d": 0.17, "Sb 5s": 0.071, "Sb 5p": 0.31, "P 3p": 0.22}}, "structure": {"origin_choice": 2, "cell": {"a": 5.553, "b": 8.896, "c": 8.375}, "sites": [["La", "4e", 0.25, 0.5011, 0.2375], ["Pd", "4e", 0.25, 0.5029, 0.6121], ["Pd", "4f", 0.0017, 0.25, 0.5006], ["Pd", "4f", 0.5073, 0.25, 0.0436], ["Sb", "2a", 0.25, 0.25, 0.7842], ["P", "2b", 0.25, 0.75, 0.7287]], "relaxed_in": "r²SCAN", "starting_structure": "a calculated one from the Alexandria database"}, "ground_state": {"method": "r²SCAN", "program": "our DFT code", "energy_above_hull_meV_per_atom": 68, "magnetic_order": "none"}, "notes_on_the_results": {"notes": ["Within 1.5 eV of the Fermi level the density of states, per eV and atom and averaged over about 0.1 eV, is highest (0.97) at the upper end of that range. Within 1.5 eV of the Fermi level it is lowest (0.30) at −0.25 eV."]}, "run_times": {"this_property": ["Our DFT code, r²SCAN single point with density of states (20 atoms, 140 k-points, 768-point k-mesh for the density of states): 2.6 min on 16 vCPUs (Intel Xeon)."]}}